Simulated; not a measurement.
{"series": "The hops that limit the travel of guests with a vacancy of B in zinc-blende BN, at the charge -3", "what_changes": "the guest", "about": "These values are gathered from the members' own records, and the series may have further members that aren't given here. A pair of members is compared in the methods that have both. The methods disagree on it if two put it in opposite orders, each by more than any stated margin, and it's otherwise too close to tell if one is within that margin. Signs are counted likewise. A percentage is null where the mean size is within the margin. Agreement between methods doesn't show that they're right.", "quantities": [{"quantity": "the migration volume, in Å³", "methods_and_checks": ["Plane-wave PAW DFT, from supercells' stresses, with each method on its own lattice. This kind missed its check against measurements. The main methods missed five measured migration volumes, all small, by 93% of their mean size on average. Only one was in a host with a gap, germanium, where r²SCAN has the right sign but over twice the size. No saddle's anisotropy was checked. A migration volume can depend on the supercell's size, mostly in oxides and Ge. In r²SCAN a larger supercell changed 13 of 77 migration volumes by over 10% and 0.5 Å³, with a median of 19% among those. Ten of them were among the 32 in oxides, and two among the five in Ge."], "members": [{"member": "Al on a site of B paired with a vacancy of B", "note": "The atom that moves most is B.", "r²SCAN": 0.3, "HSE06": 0.2, "PBEsol": 0.3}, {"member": "Fe on a site of B paired with a vacancy of B", "note": "The atom that moves most is B.", "r²SCAN": 1.9, "HSE06": 1.7, "PBEsol": 1.6}, {"member": "Ga on a site of B paired with a vacancy of B", "note": "The atom that moves most is B.", "r²SCAN": 0.3, "HSE06": 0.2, "PBEsol": 0.2}, {"member": "In on a site of B paired with a vacancy of B", "note": "The atom that moves most is B.", "r²SCAN": 0.4, "HSE06": 0.3, "PBEsol": 0.3}, {"member": "La on a site of B paired with a vacancy of B", "note": "The atom that moves most is B.", "r²SCAN": 0.3, "HSE06": 0.2, "PBEsol": 0.3}, {"member": "Sc on a site of B paired with a vacancy of B", "note": "The atom that moves most is B.", "r²SCAN": 0.3, "HSE06": 0.2, "PBEsol": 0.2}, {"member": "Y on a site of B paired with a vacancy of B", "note": "The atom that moves most is B.", "r²SCAN": 1.0, "HSE06": 0.8, "PBEsol": 0.9}], "agreement": {"margin": 0.7, "all methods": {"on_each_member's_sign": {"agree": 2, "disagree": 0, "too_close_to_tell": 5}, "on_each_pair's_order": {"agree": 5, "disagree": 0, "too_close_to_tell": 16}}, "HSE06 against r²SCAN": {"on_each_member's_sign": {"agree": 2, "disagree": 0, "too_close_to_tell": 5}, "on_each_pair's_order": {"agree": 6, "disagree": 0, "too_close_to_tell": 15}, "mean_difference": -0.129, "mean_absolute_difference_as_percent_of_the_mean_size": null, "mean_absolute_difference_in_changes_between_members_as_percent_of_their_mean_size": null}, "PBEsol against r²SCAN": {"on_each_member's_sign": {"agree": 2, "disagree": 0, "too_close_to_tell": 5}, "on_each_pair's_order": {"agree": 5, "disagree": 0, "too_close_to_tell": 16}, "mean_difference": -0.1, "mean_absolute_difference_as_percent_of_the_mean_size": null, "mean_absolute_difference_in_changes_between_members_as_percent_of_their_mean_size": null}}}]}